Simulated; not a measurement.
{"formula": "NbS2Cl2", "space_group": "C2/m", "property": "formation and cohesive energy", "units": {"formation energy": "eV per atom", "cohesive energy": "eV per atom"}, "notes": ["The measured volume is a single paper's, mostly at room temperature, and other papers' can differ from it by 1 or 2%.", "These energies are for 0 K, without zero-point motion, and without spin–orbit coupling unless their method names it.", "The starting structure is a measured one from the Crystallography Open Database, with 10 atoms in the primitive cell.", "A method without structure_from relaxed the crystal itself. Its time sums all of its runs on this crystal, with any search of magnetic orders. A method with structure_from starts from that ground state, whose runs its time leaves out, and so does one with relaxed_again_from, which then relaxes the crystal by its own method. Runs on elements and free atoms, which many crystals share, are mostly left out too. Machines differ, so like runs' times can differ severalfold. K-points are counted before symmetry."], "caution": "Some of these results are doubtful; see the notes after them.", "calculated": {"the local density approximation": [{"method": "LDA", "program": "our DFT code", "notes": ["Its PAW files were made for PBE, and in tests two programs' LDA formation energies typically differed by 0.01 eV per atom, and by 0.02 in oxides."], "values": {"formation energy": -1.233}, "volume_above_measured_percent": -6.7, "vCPU_hours": 0.13, "longest_run": "Our DFT code, LDA single point with band energies (10 atoms, 60 k-points, bands at 119 k-points): 25 s on 4 vCPUs (AMD EPYC)"}], "GGAs": [{"method": "BLYP", "program": "our DFT code", "caution": "Some of these results are doubtful; see the notes after them.", "values": {"formation energy": -1.047}, "volume_above_measured_percent": 100.9, "vCPU_hours": 0.17, "longest_run": "Our DFT code, BLYP relaxation (10 atoms, 45 k-points, 30 steps): 71 s on 4 vCPUs (AMD EPYC)"}, {"method": "PBE", "program": "VASP 6.6.1", "caution": "Some of these results are doubtful; see the notes after them.", "values": {"formation energy": -1.064}, "volume_above_measured_percent": 21.8}, {"method": "PBE", "program": "our DFT code", "caution": "Some of these results are doubtful; see the notes after them.", "values": {"formation energy": -1.069}, "volume_above_measured_percent": 23.5, "vCPU_hours": 0.13, "longest_run": "Our DFT code, PBE single point with band energies (10 atoms, 40 k-points, bands at 109 k-points): 27 s on 4 vCPUs (AMD EPYC)"}, {"method": "PBEsol", "program": "our DFT code", "values": {"formation energy": -1.128}, "volume_above_measured_percent": 5.2, "vCPU_hours": 0.07, "longest_run": "Our DFT code, PBEsol relaxation (10 atoms, 45 k-points, 12 steps): 18 s on 4 vCPUs (AMD EPYC)"}, {"method": "PBEsol", "program": "VASP 6.6.1", "values": {"formation energy": -1.124}, "volume_above_measured_percent": 5.1}, {"method": "revPBE", "program": "our DFT code", "caution": "Some of these results are doubtful; see the notes after them.", "values": {"formation energy": -0.983}, "volume_above_measured_percent": 50.7, "vCPU_hours": 0.12, "longest_run": "Our DFT code, revPBE relaxation (10 atoms, 45 k-points, 23 steps): 46 s on 4 vCPUs (AMD EPYC)"}, {"method": "RPBE", "program": "our DFT code", "caution": "Some of these results are doubtful; see the notes after them.", "values": {"formation energy": -0.981}, "volume_above_measured_percent": 35.6, "vCPU_hours": 0.11, "longest_run": "Our DFT code, RPBE relaxation (10 atoms, 45 k-points, 14 steps): 26 s on 4 vCPUs (AMD EPYC)"}], "GGAs with dispersion forces": [{"method": "BEEF-vdW", "program": "VASP 6.6.1", "values": {"formation energy": -1.099}, "volume_above_measured_percent": 9.8}, {"method": "optB86b-vdW", "program": "VASP 6.6.1", "values": {"formation energy": -1.197}, "volume_above_measured_percent": -0.8}, {"method": "optB88-vdW", "program": "VASP 6.6.1", "values": {"formation energy": -1.213}, "volume_above_measured_percent": 0.7}, {"method": "PBE+D3", "program": "our DFT code", "values": {"formation energy": -1.116}, "volume_above_measured_percent": -1.8, "vCPU_hours": 0.068, "longest_run": "Our DFT code, PBE+D3 single point with band energies (10 atoms, 48 k-points, bands at 118 k-points): 14 s on 4 vCPUs (AMD EPYC)"}, {"method": "rev-vdW-DF2", "program": "VASP 6.6.1", "values": {"formation energy": -1.175}, "volume_above_measured_percent": -0.6}, {"method": "revPBE+D3", "program": "our DFT code", "values": {"formation energy": -1.094}, "volume_above_measured_percent": -5.6, "vCPU_hours": 0.12, "longest_run": "Our DFT code, revPBE+D3 single point with band energies (10 atoms, 48 k-points, bands at 119 k-points): 24 s on 4 vCPUs (AMD EPYC)"}, {"method": "rVV10", "program": "VASP 6.6.1", "values": {"formation energy": -1.164}, "volume_above_measured_percent": 1.0}, {"method": "vdW-DF-cx", "program": "VASP 6.6.1", "values": {"formation energy": -1.177}, "volume_above_measured_percent": -1.2}, {"method": "vdW-DF2", "program": "VASP 6.6.1", "values": {"formation energy": -1.178}, "volume_above_measured_percent": 9.4}, {"method": "vdW-DF3-opt2", "program": "VASP 6.6.1", "values": {"formation energy": -1.197}, "volume_above_measured_percent": -2.0}], "meta-GGAs": [{"method": "LAK", "program": "VASP 6.6.1", "values": {"formation energy": -1.299}, "volume_above_measured_percent": 4.9}, {"method": "MS2", "program": "VASP 6.6.1", "values": {"formation energy": -1.139}, "volume_above_measured_percent": 10.2}, {"method": "revTPSS", "program": "VASP 6.6.1", "notes": ["In our tests this functional took one or more elements, which it isn't run on, to energies that seem too low by over 0.1 eV per atom. A compound could do the same."], "caution": "Some of these results are doubtful; see the notes after them.", "values": {"formation energy": -1.097}, "volume_above_measured_percent": 32.3}, {"method": "r²SCAN", "program": "our DFT code", "values": {"formation energy": -1.239, "cohesive energy": 4.23}, "volume_above_measured_percent": 6.0, "vCPU_hours": 0.11, "longest_run": "Our DFT code, r²SCAN relaxation (10 atoms, 45 k-points, 8 steps): 15 s on 4 vCPUs (AMD EPYC)"}, {"method": "r²SCAN", "program": "VASP 6.6.1", "values": {"formation energy": -1.238, "cohesive energy": 4.2}, "volume_above_measured_percent": 5.9}, {"method": "r²SCAN", "program": "ABINIT 10.8.3", "values": {"formation energy": -1.237}, "volume_above_measured_percent": 6.1}, {"method": "r²SCAN+D3", "program": "our DFT code", "values": {"formation energy": -1.263}, "volume_above_measured_percent": -0.6, "vCPU_hours": 0.11, "longest_run": "Our DFT code, r²SCAN+D3 single point with band energies (10 atoms, 48 k-points, bands at 28 k-points): 15 s on 4 vCPUs (AMD EPYC)"}, {"method": "r²SCAN+D4", "program": "our DFT code", "values": {"formation energy": -1.277}, "volume_above_measured_percent": 1.3, "vCPU_hours": 0.12, "longest_run": "Our DFT code, r²SCAN+D4 relaxation (10 atoms, 45 k-points, 8 steps): 15 s on 4 vCPUs (AMD EPYC)"}, {"method": "r²SCAN+rVV10", "program": "our DFT code", "values": {"formation energy": -1.283, "cohesive energy": 4.39}, "volume_above_measured_percent": -0.4, "vCPU_hours": 0.14, "longest_run": "Our DFT code, r²SCAN+rVV10 single point with band energies (10 atoms, 45 k-points, bands at 28 k-points): 15 s on 4 vCPUs (AMD EPYC)"}, {"method": "r²SCAN-L", "program": "VASP 6.6.1", "notes": ["In our tests this functional took one or more elements, which it isn't run on, to energies that seem too low by over 0.1 eV per atom. A compound could do the same."], "values": {"formation energy": -1.204}, "volume_above_measured_percent": 4.7}, {"method": "SCAN", "program": "VASP 6.6.1", "values": {"formation energy": -1.242}, "volume_above_measured_percent": 3.0}], "hybrid functionals": [{"method": "B3LYP", "program": "our DFT code", "caution": "Some of these results are doubtful; see the notes after them.", "values": {"formation energy": -1.165}, "volume_above_measured_percent": 76.1, "vCPU_hours": 1.2, "longest_run": "Our DFT code, B3LYP relaxation (10 atoms, 3×3×3 k-mesh, 19 steps): 3.5 min on 16 vCPUs (AMD EPYC)"}, {"method": "HSE06", "program": "our DFT code", "caution": "Some of these results are doubtful; see the notes after them.", "values": {"formation energy": -1.175}, "volume_above_measured_percent": 20.6, "vCPU_hours": 0.43, "longest_run": "Our DFT code, HSE06 relaxation (10 atoms, 3×3×3 k-mesh, 12 steps): 38 s on 16 vCPUs (AMD EPYC)"}, {"method": "HSE06+D3", "program": "our DFT code", "values": {"formation energy": -1.195}, "volume_above_measured_percent": -5.3, "vCPU_hours": 0.38, "longest_run": "Our DFT code, HSE06+D3 relaxation (10 atoms, 3×3×3 k-mesh, 7 steps): 28 s on 16 vCPUs (Intel Xeon)"}, {"method": "HSEsol", "program": "our DFT code", "values": {"formation energy": -1.224}, "volume_above_measured_percent": 6.2, "vCPU_hours": 1.8, "longest_run": "Our DFT code, HSEsol relaxation (10 atoms, 3×3×3 k-mesh, 10 steps): 5.7 min on 16 vCPUs (Intel Xeon)"}, {"method": "PBE0", "program": "our DFT code", "caution": "Some of these results are doubtful; see the notes after them.", "values": {"formation energy": -1.189}, "volume_above_measured_percent": 20.5, "vCPU_hours": 0.57, "longest_run": "Our DFT code, PBE0 relaxation (10 atoms, 3×3×3 k-mesh, 12 steps): 58 s on 16 vCPUs (AMD EPYC)"}, {"method": "r²SCAN0", "program": "our DFT code", "values": {"formation energy": -1.301}, "volume_above_measured_percent": 5.4, "vCPU_hours": 0.46, "longest_run": "Our DFT code, r²SCAN0 relaxation (10 atoms, 3×3×3 k-mesh, 6 steps): 36 s on 16 vCPUs (AMD EPYC)"}, {"method": "r²SCANh", "program": "our DFT code", "values": {"formation energy": -1.264}, "volume_above_measured_percent": 5.8, "vCPU_hours": 0.33, "longest_run": "Our DFT code, r²SCANh relaxation (10 atoms, 3×3×3 k-mesh, 6 steps): 26 s on 16 vCPUs (Intel Xeon)"}]}, "without_a_value": [{"methods": ["HSE06 in VASP"], "why": "It gave no result. The structure did not settle into a minimum in HSE06."}, {"methods": ["AM05 in VASP"], "why": "It gave no result. The electrons did not reach self-consistency."}, {"methods": ["OFR2 in VASP"], "why": "Our set-up doesn't run it."}], "notes_on_the_results": {"notes_on_several_methods": [{"methods": ["BLYP", "PBE", "revPBE", "RPBE", "revTPSS", "B3LYP", "HSE06", "PBE0"], "note": "Its relaxation moved far from the starting structure, so its bonding may differ from the real crystal's."}, {"methods": ["BLYP", "PBE", "revPBE", "RPBE", "revTPSS", "B3LYP", "HSE06", "PBE0"], "note": "Its layers, chains or molecules are all but unbound in this functional, so its volume probably depends on where the relaxation stopped."}]}}